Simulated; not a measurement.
{"material": "amorphous SiO₂/largely crystalline HfO₂ with an oxide layer of 75% Sn and 25% Nb", "family": "dipole layers between amorphous silica and largely crystalline hafnia", "design": {"dopant": "Sn", "codopant": "Nb", "share": 25}, "added_cations_1e14_per_cm2": {"Nb": 1.81, "Sn": 5.44}, "method": "Learned potentials made this structure. NEP89 quenched the two films, and PET-MAD relaxed them, and then, with every mass set to 25 u, melted the middle of the stack at 5000 K, held it at 3200 K for 4.5 ps, cooled it to 1400 K in 9 ps and then to 100 K, and relaxed it. r²SCAN at 500 eV (PAW, Γ point, dipole correction) then relaxed it for up to 12 steps, towards 0.12 eV/Å. Atoms tagged 0 stayed where the potentials put them, and those tagged 2 moved as one body. The undoped stacks' and crystalline oxides' values were calculated beforehand in the DFT code, with the same PAW files. A threshold shift is the vacuum step of a blank, which is the same stack with a layer of HfO₂, less this stack's.", "check_against_measurements": "This method missed its check: for six elements, differences between mean shifts were 0.32 V off, where 0.25 was allowed and predicting no change gives 0.44. That supports a large change's direction, and not its size. The other quantities are unchecked. No measured shift was compared for Nb. No measured shift was compared for Sn.", "limits": "There is no silicon channel, gate metal or fixed charge, and the layer was put at the interface by hand. The potentials have no explicit long-range electrostatics. PET-MAD's energies favour large dipoles more than r²SCAN's do, so it probably exaggerates differences between layers. The slab's free faces can set its gap. The melt's height is fixed by an assumed volume for each oxide, which the added thickness mostly repeats.", "note": "This is one small glass. Its step scatters from glass to glass by 0.6 to 1.2 V, depending on the layer, so only the mean of many is a prediction. A state's shares are as the DFT code divides it among the atoms, and another division would give other shares.", "zero_of_the_shifts": "The blank only adds HfO₂ to HfO₂, which should shift nothing, yet its vacuum step lies 0.26 ± 0.05 V from that of the stack with no layer, for an unknown cause. So the zero of these shifts is unsure by about that much, and those from the blank were mostly more negative than the measured ones. This layer's mean shift is negative from the blank and positive from the stack with no layer, so the calculation doesn't show which way it moves a threshold.", "threshold_shift_of_all_cells_V": {"mean": -0.129, "standard_error": 0.076, "cells": 112, "mean_from_the_stack_with_no_layer": 0.129}, "left_out_of_the_mean_because": "the gap was under 0.2 eV", "r2SCAN": {"vacuum_step_hafnia_less_silica_eV": -2.339, "slab_gap_eV": 0.009, "highest_filled_state_shares": {"O": 0.92, "Si": 0.03, "Hf": 0.0, "Sn": 0.05, "Nb": 0.0}, "lowest_empty_state_shares": {"O": 0.67, "Si": 0.01, "Hf": 0.01, "Sn": 0.31, "Nb": 0.0}, "threshold_shift_V": 1.109, "largest_force_left_eV_per_angstrom": 0.067, "dopants": {"Nb": {"effective_coordination_number": 4.72, "oxygen_bond_angstrom": 1.937, "share_of_its_oxygens_on_Si": 0.09, "share_of_its_oxygens_on_Hf": 0.82}, "Sn": {"effective_coordination_number": 4.49, "oxygen_bond_angstrom": 2.027, "share_of_its_oxygens_on_Si": 0.48, "share_of_its_oxygens_on_Hf": 0.43}}, "Si_O_Si_bridges": 42, "oxygens_on_one_Si": 12, "O_O_bonds": 0}, "structure_from_the_learned_potentials": {"cell_angstrom": [10.5, 10.5, 30.0], "elements": "O Si O O Si Si O O O O O Si O Si O Si O O Si O O O O Si Si O Si O Si O Si O O O Si Si O O Si O O O Si O Si O Si Si Si O O O Si Si O O O Si O O O O O O O Si O O O O O O O O O Hf Hf O O O O O O O O Hf O O O O O O O Hf O O O O O O Hf Hf O O O O Hf O Hf Hf O O O Hf Hf O O O O Hf O O O Hf O Hf O O O Hf Hf Hf O Hf O Hf O Hf Hf Hf Hf O O Hf O O Sn O O O Sn O Nb O Sn O O O O O O O Sn O O Nb O Sn Sn", "tags": "1000001100100110001011011011110010101011100100010011000011100010000010102122111222221221122212122111122111111221111212211121222222222211112211111111111111111111111111111", "positions_angstrom": [[8.359, 9.36, 9.845], [5.124, 1.172, 6.459], [5.323, 3.706, 8.797], [8.865, 1.651, 6.162], [7.66, 2.62, 6.681], [10.136, 1.412, 7.132], [5.676, 3.111, 14.609], [3.859, 0.36, 10.588], [8.237, 4.099, 6.429], [4.528, 6.225, 8.803], [9.86, 10.413, 11.943], [8.641, 9.618, 8.289], [7.549, 8.554, 5.438], [4.632, 1.493, 11.377], [3.679, 2.732, 11.684], [0.167, 6.698, 8.823], [8.772, 8.165, 7.587], [3.753, 8.69, 9.264], [2.896, 9.976, 9.644], [9.89, 0.076, 8.011], [0.026, 3.824, 10.487], [10.08, 4.834, 15.115], [0.75, 8.021, 8.027], [9.552, 6.804, 11.686], [0.848, 0.195, 11.46], [2.434, 0.303, 8.323], [7.414, 8.434, 10.824], [8.076, 6.97, 11.066], [3.327, 4.296, 11.815], [3.423, 4.816, 10.305], [5.025, 7.752, 8.848], [9.002, 6.321, 5.619], [5.99, 1.851, 10.539], [10.246, 2.674, 8.161], [9.985, 3.25, 14.746], [6.013, 2.256, 8.994], [0.52, 2.28, 15.516], [3.163, 4.462, 7.4], [0.723, 2.734, 9.502], [1.802, 4.463, 12.355], [7.311, 9.138, 12.265], [3.552, 1.296, 6.079], [1.809, 5.321, 7.098], [1.806, 0.451, 12.739], [9.44, 5.14, 6.647], [1.423, 5.681, 8.651], [2.34, 0.419, 6.713], [0.25, 4.124, 12.054], [8.935, 7.883, 5.979], [7.305, 10.165, 7.565], [1.61, 9.568, 10.548], [10.253, 3.009, 13.142], [4.047, 4.688, 8.792], [1.264, 8.144, 6.478], [5.156, 1.198, 8.097], [0.493, 4.634, 6.377], [6.059, 8.11, 10.026], [4.711, 1.842, 14.225], [0.678, 1.417, 10.426], [9.471, 5.82, 8.125], [0.996, 1.225, 6.308], [10.416, 8.448, 5.574], [9.748, 5.348, 12.325], [2.024, 6.709, 6.231], [6.22, 2.295, 5.969], [6.49, 9.203, 6.516], [7.465, 2.416, 8.285], [5.609, 8.139, 7.372], [0.008, 7.041, 10.385], [2.268, 9.375, 6.191], [2.255, 2.93, 9.115], [5.518, 10.246, 5.782], [4.386, 4.989, 24.512], [1.108, 8.585, 17.143], [6.871, 10.238, 22.745], [8.346, 3.238, 24.132], [9.568, 6.793, 20.456], [5.493, 8.469, 20.92], [5.524, 1.527, 20.909], [1.621, 3.235, 22.746], [4.389, 8.487, 24.509], [6.868, 3.239, 22.749], [9.593, 3.246, 22.544], [4.389, 1.488, 24.509], [5.738, 10.201, 19.03], [5.756, 4.989, 23.039], [4.346, 10.24, 22.552], [10.28, 4.945, 20.882], [5.511, 6.883, 18.782], [1.621, 6.735, 22.748], [1.946, 1.483, 24.559], [9.641, 1.49, 24.498], [8.239, 8.582, 20.936], [0.507, 4.985, 23.031], [5.337, 3.391, 18.933], [7.2, 8.489, 24.56], [1.946, 4.982, 24.561], [6.949, 6.014, 14.278], [2.962, 8.414, 20.574], [8.602, 9.158, 18.54], [9.798, 9.382, 16.76], [0.511, 8.484, 23.029], [4.342, 6.74, 22.554], [8.428, 2.832, 15.12], [0.343, 8.504, 20.842], [2.952, 10.11, 15.524], [6.96, 8.37, 19.427], [8.345, 1.222, 20.142], [4.288, 0.278, 17.058], [0.511, 1.484, 23.028], [7.202, 1.487, 24.559], [5.123, 1.067, 12.851], [6.147, 1.51, 17.303], [9.536, 10.136, 20.372], [9.652, 3.07, 20.282], [1.946, 8.486, 24.56], [2.943, 1.705, 17.394], [6.87, 6.738, 22.75], [1.624, 10.235, 22.743], [1.679, 1.407, 18.862], [0.359, 6.901, 18.953], [8.662, 0.675, 16.858], [9.639, 4.99, 24.505], [6.644, 1.786, 19.239], [9.641, 8.486, 24.5], [8.347, 6.736, 24.133], [4.341, 3.243, 22.554], [9.594, 6.739, 22.544], [7.199, 4.988, 24.562], [3.092, 3.234, 24.138], [8.347, 10.236, 24.13], [5.758, 1.487, 23.038], [9.597, 10.238, 22.544], [3.093, 10.234, 24.136], [0.41, 2.911, 18.818], [4.119, 3.434, 20.505], [0.279, 1.389, 20.929], [4.083, 6.663, 20.404], [3.093, 6.734, 24.138], [5.759, 8.488, 23.037], [4.19, 10.149, 20.403], [7.872, 3.531, 19.319], [3.092, 9.986, 18.664], [6.674, 5.037, 18.497], [5.268, 5.214, 16.758], [4.999, 8.815, 16.552], [8.984, 9.484, 13.39], [2.996, 7.039, 18.447], [3.066, 1.612, 20.303], [5.497, 5.079, 20.919], [8.554, 6.035, 15.385], [0.446, 10.245, 18.832], [7.405, 1.362, 15.73], [5.316, 0.686, 15.25], [5.227, 5.101, 14.598], [7.927, 5.324, 17.091], [7.704, 0.087, 14.458], [2.975, 5.006, 20.348], [10.424, 10.081, 14.909], [4.344, 5.031, 12.828], [4.001, 6.755, 15.029], [7.828, 6.446, 19.558], [4.467, 8.945, 14.347], [9.802, 7.727, 13.001], [3.179, 2.181, 14.466], [1.554, 8.32, 18.94], [8.875, 7.954, 15.767], [1.628, 0.874, 14.639], [4.338, 6.984, 16.989]]}, "structure_after_r2SCAN": {"cell_angstrom": [10.5, 10.5, 30.0], "elements": "O Si O O Si Si O O O O O Si O Si O Si O O Si O O O O Si Si O Si O Si O Si O O O Si Si O O Si O O O Si O Si O Si Si Si O O O Si Si O O O Si O O O O O O O Si O O O O O O O O O Hf Hf O O O O O O O O Hf O O O O O O O Hf O O O O O O Hf Hf O O O O Hf O Hf Hf O O O Hf Hf O O O O Hf O O O Hf O Hf O O O Hf Hf Hf O Hf O Hf O Hf Hf Hf Hf O O Hf O O Sn O O O Sn O Nb O Sn O O O O O O O Sn O O Nb O Sn Sn", "tags": "1000001100100110001011011011110010101011100100010011000011100010000010102122111222221221122212122111122111111221111212211121222222222211112211111111111111111111111111111", "positions_angstrom": [[8.379, 9.323, 9.848], [5.124, 1.172, 6.459], [5.323, 3.706, 8.797], [8.865, 1.651, 6.162], [7.66, 2.62, 6.681], [10.136, 1.412, 7.132], [5.594, 2.95, 14.608], [3.806, 0.35, 10.592], [8.237, 4.099, 6.429], [4.528, 6.225, 8.803], [9.799, 10.489, 11.962], [8.641, 9.618, 8.289], [7.549, 8.554, 5.438], [4.633, 1.441, 11.378], [3.701, 2.69, 11.741], [0.167, 6.698, 8.823], [8.772, 8.165, 7.587], [3.753, 8.69, 9.264], [2.869, 9.956, 9.636], [9.89, 0.076, 8.011], [0.066, 3.85, 10.482], [9.978, 4.565, 15.172], [0.75, 8.021, 8.027], [9.556, 6.776, 11.69], [0.806, 0.161, 11.446], [2.434, 0.303, 8.323], [7.416, 8.408, 10.807], [8.066, 6.948, 11.105], [3.328, 4.252, 11.817], [3.388, 4.754, 10.292], [5.025, 7.752, 8.848], [9.002, 6.321, 5.619], [5.978, 1.824, 10.54], [10.246, 2.674, 8.161], [9.94, 3.023, 14.669], [6.013, 2.256, 8.994], [0.471, 2.079, 15.466], [3.163, 4.462, 7.4], [0.691, 2.725, 9.507], [1.818, 4.449, 12.369], [7.278, 9.148, 12.238], [3.552, 1.296, 6.079], [1.809, 5.321, 7.098], [1.773, 0.317, 12.732], [9.44, 5.14, 6.647], [1.423, 5.681, 8.651], [2.34, 0.419, 6.713], [0.268, 4.114, 12.062], [8.935, 7.883, 5.979], [7.305, 10.165, 7.565], [1.553, 9.553, 10.504], [10.299, 2.932, 13.076], [4.047, 4.688, 8.792], [1.264, 8.144, 6.478], [5.156, 1.198, 8.097], [0.493, 4.634, 6.377], [6.061, 8.079, 10.026], [4.657, 1.68, 14.224], [0.653, 1.414, 10.438], [9.471, 5.82, 8.125], [0.996, 1.225, 6.308], [10.416, 8.448, 5.574], [9.768, 5.332, 12.361], [2.024, 6.709, 6.231], [6.22, 2.295, 5.969], [6.49, 9.203, 6.516], [7.465, 2.416, 8.285], [5.609, 8.139, 7.372], [-0.002, 7.01, 10.386], [2.268, 9.375, 6.191], [2.255, 2.86, 9.149], [5.518, 10.246, 5.782], [4.204, 4.766, 24.445], [1.019, 8.418, 17.07], [6.689, 10.015, 22.678], [8.164, 3.015, 24.064], [9.394, 6.566, 20.377], [5.317, 8.277, 20.829], [5.335, 1.316, 20.86], [1.439, 3.012, 22.679], [4.206, 8.264, 24.442], [6.686, 3.016, 22.682], [9.411, 3.024, 22.477], [4.207, 1.265, 24.442], [5.472, 10.076, 18.948], [5.574, 4.766, 22.972], [4.164, 10.017, 22.485], [10.119, 4.734, 20.8], [5.32, 6.663, 18.704], [1.439, 6.512, 22.681], [1.764, 1.26, 24.492], [9.459, 1.267, 24.431], [8.066, 8.342, 20.845], [0.325, 4.762, 22.964], [5.144, 3.149, 18.867], [7.018, 8.266, 24.493], [1.763, 4.76, 24.494], [6.944, 5.828, 14.308], [2.77, 8.186, 20.515], [8.333, 9.08, 18.464], [9.685, 9.197, 16.756], [0.328, 8.261, 22.962], [4.16, 6.517, 22.486], [8.391, 2.464, 14.86], [0.169, 8.291, 20.758], [2.902, 9.854, 15.485], [6.786, 8.155, 19.353], [8.169, 1.029, 20.156], [4.219, 0.134, 17.13], [0.329, 1.261, 22.961], [7.019, 1.264, 24.492], [5.092, 0.926, 12.842], [6.118, 1.322, 17.25], [9.342, 9.922, 20.31], [9.49, 2.853, 20.235], [1.764, 8.263, 24.492], [2.798, 1.477, 17.35], [6.688, 6.515, 22.682], [1.441, 10.013, 22.676], [1.478, 1.18, 18.805], [0.108, 6.743, 18.817], [8.719, 0.638, 16.894], [9.457, 4.767, 24.438], [6.494, 1.585, 19.235], [9.459, 8.264, 24.433], [8.165, 6.513, 24.066], [4.159, 3.02, 22.487], [9.412, 6.516, 22.477], [7.017, 4.765, 24.495], [2.909, 3.011, 24.071], [8.165, 10.014, 24.062], [5.576, 1.264, 22.971], [9.415, 10.016, 22.477], [2.911, 10.011, 24.068], [0.226, 2.682, 18.745], [3.925, 3.21, 20.452], [0.127, 1.147, 20.839], [3.901, 6.445, 20.354], [2.911, 6.511, 24.071], [5.577, 8.266, 22.97], [3.98, 9.939, 20.367], [7.675, 3.342, 19.375], [2.891, 9.779, 18.62], [6.457, 4.788, 18.515], [4.987, 5.035, 16.646], [4.937, 8.653, 16.605], [8.955, 9.443, 13.352], [2.808, 6.82, 18.377], [2.873, 1.41, 20.238], [5.336, 4.867, 20.816], [8.471, 5.744, 15.521], [0.231, 10.008, 18.736], [7.416, 1.11, 15.747], [5.228, 0.458, 15.228], [5.216, 4.946, 14.574], [7.662, 4.816, 17.03], [7.633, -0.433, 14.737], [2.797, 4.796, 20.31], [10.36, 9.904, 14.911], [4.358, 4.996, 12.811], [4.044, 6.801, 14.919], [7.675, 6.26, 19.401], [4.484, 8.872, 14.521], [9.842, 7.75, 12.948], [3.124, 1.968, 14.492], [1.374, 8.114, 18.882], [8.858, 7.594, 15.998], [1.579, 0.668, 14.636], [4.16, 6.823, 16.945]]}, "run_times": ["melt and quench of 2 cells with the learned potential PET-MAD, 64 runs (169 atoms): 3,264 to 5,570 s each on 4 vCPUs (AMD EPYC, Intel Xeon).", "r²SCAN relaxation, 126 runs (169 atoms): 157 to 1,310 s each on 16 vCPUs (AMD EPYC, Intel Xeon).", "HSE06 single point, 3 runs (169 atoms): 434 to 859 s each on 16 vCPUs (AMD EPYC, Intel Xeon)."]}